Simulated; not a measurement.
{"formula": "Hf4CO", "space_group": "P2_1/c", "property": "Bader charges", "method": {"name": "r²SCAN, with Bader's analysis of the density", "program": "our DFT code", "known_error": "In our tests on over 100 crystals, our DFT code's and VASP's mean charges of an element differed by 0.01 e in the median, and by about 0.3 e at most, in perchlorates, where our DFT code's match a calculation with all the electrons."}, "notes": ["Sites are numbered by element in the order of the structure's list, and are given only where an element's atoms differ by 0.05 e or more.", "A Bader charge is not an oxidation state: in a salt it's usually smaller, and in an alloy it also counts how the atoms share the space.", "Our own script averages the atoms' charges, and gives any maximum of the density on a bond between two like atoms of a non-metal or metalloid to those atoms.", "Electrons between the atoms, as in an electride, count as an atom's unless the density has a maximum there.", "The values leave out spin–orbit coupling."], "structure": {"cell": {"a": 6.439, "b": 5.23, "c": 6.412, "beta": 119.2}, "sites": [["Hf", "4e", 0.1645, 0.2395, 0.3381], ["Hf", "4e", 0.3346, 0.7325, 0.6608], ["C", "2a", 0, 0, 0], ["O", "2d", 0.5, 0, 0.5]], "relaxed_in": "r²SCAN", "starting_structure": "a calculated one from the Alexandria database"}, "values": {"mean_charges_e": {"Hf": 0.97, "C": -2.38, "O": -1.51}, "charges_of_unlike_sites_e": {"Hf1": 1.08, "Hf2": 0.86}, "mean_basin_volumes_Å3": {"Hf": 17.5, "C": 14.1, "O": 10.2}}, "ground_state": {"method": "r²SCAN", "program": "our DFT code", "energy_above_hull_meV_per_atom": 62, "magnetic_order": "none"}, "run_times": {"this_property": ["Our DFT code, r²SCAN single point with Bader charges (12 atoms, 504 k-points): 30 s on 16 vCPUs (AMD EPYC)."]}}